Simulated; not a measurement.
{"title": "GeH₄(g) + H* → GeH₃* + H₂(g), at a surface Ge atom next to Ge on H-covered Si(001)-2×1", "sort": "exchange with a surface group", "process": "epitaxy on Si from the vapour, or its doping, pretreatment or contamination", "equation": "GeH₄(g) + H* → GeH₃* + H₂(g)", "surface": "H-covered Si(001)-2×1: rows of dimers, eight to a cell. Each dangling bond bears H. The site is the two atoms of one dimer (Ge and Ge), which each bear H. The step takes place at the first of those two atoms. In the equation, * marks a group on the surface.", "molecules": ["germane"], "series": [{"series": "exchange with a surface group, as the reaction changes (crystal: Si; face: (001)-2×1; cover of the other sites: H; at a surface Ge atom next to Ge)", "what_changes": "the reaction", "here": "GeH₄(g) + H* → GeH₃* + H₂(g)"}, {"series": "exchange with a surface group, as the site's atoms change (reaction: GeH₄(g) + H* → GeH₃* + H₂(g); crystal: Si; face: (001)-2×1; cover of the other sites: H)", "what_changes": "the site's atoms", "here": "at a surface Ge atom next to Ge"}], "method": {"slab": "The slab has 7 atomic layers, and was built at the bulk's r²SCAN+rVV10 lattice constants. Its lowest two layers are held, as is the underside's ending of H. The top's reconstruction and cover were chosen, and weren't tested against others. For this record DFT relaxed all but the 64 held atoms of the slab's 160 (Ge₂Si₁₁₀H₄₈), in a periodic cell of 15.37 by 15.37 Å at 90° (2.36 nm²) that is 30 Å high.", "dft": "Plane-wave PAW DFT in our DFT code, with a cutoff of 510 eV (around which the plane waves fade out), the single k-point (0.25, 0.25), Gaussian smearing of 0.02 eV and a dipole correction. Each gas is one molecule in a box, at the same cutoff. Structures were converged on r²SCAN+rVV10's own forces, to 0.03 eV/Å unless a doubt says otherwise, by our optimiser, in which a learned potential only chooses the next point. Each energy is then a single point with a search for lower electronic states, magnetic ones included. The values in HSE06-D3(BJ), rev-vdW-DF2, RPBE and ωB97M-V are such single points on r²SCAN+rVV10's structures, and not those methods' own minima or saddles. RPBE has no dispersion term, so can put a state that dispersion binds, as it does a large adsorbed molecule, far too high.", "search": "Paths were searched with the potential PET-MAD (PET-MAD-S 1.6, learned from r²SCAN without spin), with D3(BJ) added. From 2 choices of reacting atoms it relaxed 112 poses with the bonds half made, tried to climb from 16 of them to saddles, and drove the bonds from 10 other starts, and found 8 paths, repeats included. The choices were of these sorts: the two bonds swap partners; the molecule's Ge atom gives one of its own H atoms to the leaving group, and takes the surface's. 5 of the lowest paths were then tried in DFT. The record gives one that runs downhill from the gas if there is one, and otherwise the lowest, preferring those without side reactions. Each saddle has a negative curvature in DFT, and was followed down on both sides. A lower path, or another reaction altogether, may exist. Any barrier between the gas and the path's start wasn't searched for in DFT.", "clusters": "A value “on a cluster” is the slab's in ωB97M-V, plus the named method's less ωB97M-V's on H14Ge3Si2, which is cut from each structure around the reacting atoms, with H on its 8 cut bonds. A gas is its own cluster. Those runs are our DFT code's, all-electron and scalar-relativistic, with the functionals in x2c-TZVPPall with added diffuse functions, and with no counterpoise correction. CCSD(T) is on restricted Hartree–Fock orbitals, with a frozen core and frozen natural orbitals, in x2c-TZVPPall, and MP2 adds the step to x2c-QZVPPall with diffuse functions, without extrapolating. Whatever the cluster leaves out, such as most of a molecule's binding by dispersion, stays the hybrid's. As a test of the cut, the change from r²SCAN+rVV10 to ωB97M-V in the barrier differs by 0.00 eV between cluster and slab, or 0% of that value.", "zero_point_terms": "They are harmonic, from the vibrations of 11 atoms at and around the reacting bonds, with all the others held. Each is for r²SCAN+rVV10's own states, and needn't suit a method whose value is between others.", "warnings": "The optimiser's points go through the program's interface for dynamics, which can warn of a trajectory's energy whenever the search jumps to an unrelated structure. A real change of electronic state at a given structure shows against its single point, and is then listed as a doubt."}, "known_errors": ["This sort of step hasn't been checked against measurements. Where 17 of our saddles' energies from the gas were set against experiments, mostly for small molecules on silicon and metals, r²SCAN+rVV10 was off by 0.38 eV on average (70% of their mean size), and too low in 16. On the same structures the error was 0.30 eV (55%) in rev-vdW-DF2, 0.28 eV (51%) in RPBE.", "In 94 random steps of this kind, a second search with two to four times the tries found a path more than 0.1 eV lower, or one with no barrier, in 6, where barriers averaged 1.0 eV. Six slower ones hadn't ended, and neither search can find a mechanism that wasn't among its routes.", "On our structures, mostly of non-metals, VASP's single points repeated 133 of r²SCAN+rVV10's barriers to 0.008 eV on average (1% of their mean size), and 159 reaction energies to 0.012 eV (1%). A finer k-mesh moved such values by under 0.01 eV on average (under 1%), and by 0.17 eV at most.", "Energies are electronic ones, extrapolated to no smearing, with no zero-point, thermal or entropy terms and no spin–orbit coupling. They hold for this slab and coverage, and the slab's size wasn't varied for this case."], "doubts": ["Some of these results are doubtful; see the notes after them."], "reacting_bonds": {"site_and_mechanism": "the molecule's Ge atom gives one of its own H atoms to the leaving group, and takes the surface's", "bonds_to_form": ["Ge161–Ge11", "Ge161–H159", "H163–H162"], "bonds_to_break": ["Ge161–H162", "Ge161–H163", "Ge11–H159"]}, "outcome": "Three saddles were found on the path.", "values": [{"quantity": "barrier", "definition": "The energy of saddle 1 less that of the path's start. It's the path's largest rise from a minimum to a later saddle.", "eV": {"r²SCAN+rVV10": 2.08, "CCSD(T) on a cluster": 2.23, "HSE06-D3(BJ)": 2.15, "rev-vdW-DF2": 1.93, "RPBE": 2.0, "ωB97M-V": 2.26}, "agreement": "The slab's 4 methods with dispersion span 0.33 eV, or 16% of r²SCAN+rVV10's value.", "zero_point_term_to_add_eV": {"r²SCAN+rVV10": -0.12}}, {"quantity": "saddle's energy from the gas", "definition": "The energy of saddle 1 less that of the reactants apart. It's negative where the saddle lies below the gas's level.", "eV": {"r²SCAN+rVV10": 1.9, "CCSD(T) on a cluster": 1.98, "HSE06-D3(BJ)": 1.86, "rev-vdW-DF2": 1.75, "RPBE": 2.17, "ωB97M-V": 2.0}, "agreement": "The slab's 4 methods with dispersion agree on the sign, and span 0.25 eV, or 13% of r²SCAN+rVV10's value. RPBE, without dispersion, has the same sign as r²SCAN+rVV10.", "zero_point_term_to_add_eV": {"r²SCAN+rVV10": -0.09}}, {"quantity": "reverse barrier", "definition": "The energy of saddle 1 less that of the path's end. It's the largest such rise on the way back from the path's end.", "eV": {"r²SCAN+rVV10": 2.34, "CCSD(T) on a cluster": 2.45, "HSE06-D3(BJ)": 2.44, "rev-vdW-DF2": 2.26, "RPBE": 2.39, "ωB97M-V": 2.43}, "agreement": "The slab's 4 methods with dispersion span 0.18 eV, or 8% of r²SCAN+rVV10's value.", "zero_point_term_to_add_eV": {"r²SCAN+rVV10": -0.03}}, {"quantity": "largest rise", "definition": "Each method's own largest rise from one state to a later one, between the reactants and the products, among the states that it calculated. In r²SCAN+rVV10 it's from the path's start to saddle 1.", "eV": {"r²SCAN+rVV10": 2.08, "CCSD(T) on a cluster": 2.23, "HSE06-D3(BJ)": 2.15, "rev-vdW-DF2": 1.93, "RPBE": 2.17, "ωB97M-V": 2.26}, "agreement": "The slab's 4 methods with dispersion span 0.33 eV, or 16% of r²SCAN+rVV10's value.", "zero_point_term_to_add_eV": {"r²SCAN+rVV10": -0.12}}, {"quantity": "adsorption energy", "definition": "The energy of the path's start less that of the reactants apart. It's negative where the gas binds, before it reacts. Only places near the reacting sites were searched.", "eV": {"r²SCAN+rVV10": -0.19, "CCSD(T) on a cluster": -0.25, "HSE06-D3(BJ)": -0.29, "rev-vdW-DF2": -0.19, "RPBE": 0.18, "ωB97M-V": -0.26}, "agreement": "The slab's 4 methods with dispersion agree on the sign, and span 0.10 eV, or 53% of r²SCAN+rVV10's value. RPBE, without dispersion, has the opposite sign to r²SCAN+rVV10.", "zero_point_term_to_add_eV": {"r²SCAN+rVV10": 0.03}}, {"quantity": "reaction energy", "definition": "The energy of the products apart less that of the reactants apart. It's negative where the step releases energy. The surface after was relaxed from this path's end, and may not be in its lowest form.", "eV": {"r²SCAN+rVV10": -0.42, "CCSD(T) on a cluster": -0.44, "HSE06-D3(BJ)": -0.53, "rev-vdW-DF2": -0.48, "RPBE": -0.23, "ωB97M-V": -0.39}, "agreement": "The slab's 4 methods with dispersion agree on the sign, and span 0.14 eV, or 33% of r²SCAN+rVV10's value. RPBE, without dispersion, has the same sign as r²SCAN+rVV10.", "zero_point_term_to_add_eV": {"r²SCAN+rVV10": -0.1}}, {"quantity": "reaction energy before anything leaves", "definition": "The energy of the path's end less that of the reactants apart.", "eV": {"r²SCAN+rVV10": -0.44, "CCSD(T) on a cluster": -0.48, "HSE06-D3(BJ)": -0.58, "rev-vdW-DF2": -0.51, "RPBE": -0.22, "ωB97M-V": -0.43}, "agreement": "The slab's 4 methods with dispersion agree on the sign, and span 0.15 eV, or 34% of r²SCAN+rVV10's value. RPBE, without dispersion, has the same sign as r²SCAN+rVV10.", "zero_point_term_to_add_eV": {"r²SCAN+rVV10": -0.06}}, {"quantity": "desorption energy of what leaves", "definition": "The energy of the products apart less that of the path's end. It includes the surface's relaxation afterwards, and no barrier to it was searched for.", "eV": {"r²SCAN+rVV10": 0.02, "CCSD(T) on a cluster": 0.04, "HSE06-D3(BJ)": 0.05, "rev-vdW-DF2": 0.04, "RPBE": -0.01, "ωB97M-V": 0.04}, "agreement": "The slab's 4 methods with dispersion agree on the sign, and span 0.03 eV.", "zero_point_term_to_add_eV": {"r²SCAN+rVV10": -0.04}}], "rate_constants": {"about": "log₁₀ of rates in s⁻¹ over one saddle at one site, by harmonic transition-state theory. Each takes its method's energies, and r²SCAN+rVV10's quantum vibrations of the atoms that the zero-point terms cover, with those under 50 cm⁻¹ raised to that. The spread is that of the methods with dispersion. It isn't the whole error, since tunnelling, other paths, anharmonic motion and the other atoms' entropy are left out. None is given where a barrier is too low for the theory, or from a molecule that the method binds by under 3kT. They haven't been checked against measurements, and aren't rates of growth or etching.", "tables": [{"of": "From the gas over saddle 1. It's for a free site and an ideal gas at 1 Torr, and holds while adsorbed molecules mostly desorb again. None is given where they would mostly fill the site.", "rates": [{"celsius": 400, "log10_per_second": {"r²SCAN+rVV10": -9.3, "CCSD(T) on a cluster": -9.9, "HSE06-D3(BJ)": -9.0, "rev-vdW-DF2": -8.2, "RPBE": -11.4, "ωB97M-V": -10.1}, "spread_in_decades": 1.9}, {"celsius": 600, "log10_per_second": {"r²SCAN+rVV10": -5.9, "CCSD(T) on a cluster": -6.4, "HSE06-D3(BJ)": -5.7, "rev-vdW-DF2": -5.1, "RPBE": -7.5, "ωB97M-V": -6.5}, "spread_in_decades": 1.4}, {"celsius": 800, "log10_per_second": {"r²SCAN+rVV10": -3.8, "CCSD(T) on a cluster": -4.1, "HSE06-D3(BJ)": -3.6, "rev-vdW-DF2": -3.1, "RPBE": -5.1, "ωB97M-V": -4.2}, "spread_in_decades": 1.1}, {"celsius": 1000, "log10_per_second": {"r²SCAN+rVV10": -2.2, "CCSD(T) on a cluster": -2.6, "HSE06-D3(BJ)": -2.1, "rev-vdW-DF2": -1.7, "RPBE": -3.3, "ωB97M-V": -2.7}, "spread_in_decades": 1.0}]}, {"of": "From the path's start over saddle 1. The molecule can desorb instead, so this doesn't rank gases by how readily they react.", "rates": [{"celsius": 400, "log10_per_second": {"r²SCAN+rVV10": null, "CCSD(T) on a cluster": -2.5, "HSE06-D3(BJ)": -1.9, "rev-vdW-DF2": null, "RPBE": null, "ωB97M-V": -2.7}}, {"celsius": 600, "log10_per_second": {"r²SCAN+rVV10": null, "CCSD(T) on a cluster": null, "HSE06-D3(BJ)": 1.7, "rev-vdW-DF2": null, "RPBE": null, "ωB97M-V": 1.0}}]}]}, "notes": ["Where two minima follow each other on the path, the saddle between them wasn't located. They can differ in conformation or in bonding."], "states": {"about": "All of these are r²SCAN+rVV10's, unless a key names another method. An atom's number is its place in the cell, and a bonded neighbour is any atom within about 1.3 times the sum of the covalent radii, which at a saddle can be a mere contact. Energies count from the surface before the step, with any arriving gas far away. An imaginary wavenumber is from DFT's curvature along a direction that the optimiser's model gave, so its size is a lower limit. Stiff vibrations are the harmonic ones above 1300 cm⁻¹, of the atoms around the reacting bonds alone. Bader's charges are left out where their basins were doubtful, and on a slab with covalent bonds between like atoms, where their signs can mislead. Löwdin's are on another scale, and are too positive by the electrons that their orbitals miss, as their mean shows. A slab's gap and edges are those of the whole thin slab at its k-points, surface states and underside included, so they aren't the material's own. Those points omit Γ, so they can overstate even the slab's gap, and serve only to compare states. Where a molecule has no bound empty level, its LUMO is a state of its box. The dipole is the whole cell's, and is positive where its positive end is on top.", "in_order": [{"state": "the surface before the step", "is": "a minimum", "lengths_Å": {"Ge11–H159": 1.54}, "stiff_vibrations_per_cm": [2061, 2067], "bonded_neighbours_Å": {"Ge11": "H159 1.54, Si23 2.39, Si27 2.39, Ge12 2.49", "H159": "Ge11 1.54"}, "loewdin_charges_e": {"Ge11": 0.05, "H159": -0.01, "mean of all atoms": 0.04}, "gap_eV": {"r²SCAN+rVV10": 1.99, "HSE06-D3(BJ)": 2.44}, "band_edges_from_the_vacuum_eV": {"r²SCAN+rVV10": {"highest_filled": -5.37, "lowest_empty": -3.38}, "HSE06-D3(BJ)": {"highest_filled": -5.62, "lowest_empty": -3.17}}, "dipole_e_Å": 0.21}, {"state": "the arriving gas", "is": "a molecule of GeH₄", "lengths_Å": {"H163–H162": 2.48, "Ge161–H162": 1.52, "Ge161–H163": 1.52}, "stiff_vibrations_per_cm": [2165, 2175, 2176, 2176], "bonded_neighbours_Å": {"Ge161": "H162 1.52, H165 1.52, H164 1.52, H163 1.52", "H162": "Ge161 1.52", "H163": "Ge161 1.52"}, "loewdin_charges_e": {"Ge161": 0.39, "H162": -0.04, "H163": -0.04, "mean of all atoms": 0.04}, "homo_lumo_gap_eV": {"r²SCAN+rVV10": 8.5, "HSE06-D3(BJ)": 8.66}}, {"state": "the path's start", "is": "a minimum", "energy_eV": -0.19, "lengths_Å": {"Ge161–Ge11": 4.2, "Ge161–H159": 3.0, "H163–H162": 2.49, "Ge161–H162": 1.52, "Ge161–H163": 1.52, "Ge11–H159": 1.54}, "stiff_vibrations_per_cm": [2063, 2071, 2141, 2160, 2169, 2172], "bonded_neighbours_Å": {"Ge11": "H159 1.54, Si27 2.39, Si23 2.39, Ge12 2.49", "H159": "Ge11 1.54", "Ge161": "H163 1.52, H164 1.52, H162 1.52, H165 1.52", "H162": "Ge161 1.52", "H163": "Ge161 1.52"}, "loewdin_charges_e": {"Ge11": 0.06, "H159": -0.03, "Ge161": 0.36, "H162": -0.04, "H163": -0.04, "mean of all atoms": 0.04}, "gap_eV": {"r²SCAN+rVV10": 1.99, "HSE06-D3(BJ)": 2.44}, "dipole_e_Å": 0.22}, {"state": "saddle 1", "is": "a saddle", "energy_eV": 1.9, "lengths_Å": {"Ge161–Ge11": 4.46, "Ge161–H159": 3.39, "H163–H162": 1.27, "Ge161–H162": 1.56, "Ge161–H163": 1.7, "Ge11–H159": 1.53}, "angles_deg": {"H162–Ge161–Ge11": 131, "H163–Ge161–Ge11": 87, "H159–Ge11–Ge161": 39, "H162–Ge161–H159": 121, "H163–Ge161–H159": 75, "Ge11–H159–Ge161": 125, "Ge161–H162–H163": 73, "Ge161–H163–H162": 61}, "imaginary_wavenumber_per_cm": 1138, "stiff_vibrations_per_cm": [1584, 2063, 2064, 2077, 2101, 2134], "bonded_neighbours_Å": {"Ge11": "H159 1.53, Si27 2.39, Si23 2.39, Ge12 2.49", "H159": "Ge11 1.53", "Ge161": "H164 1.53, H165 1.53, H162 1.56, H163 1.70", "H162": "Ge161 1.56", "H163": "Ge161 1.70"}, "loewdin_charges_e": {"Ge11": 0.05, "H159": -0.01, "Ge161": 0.05, "H162": 0.09, "H163": 0.08, "mean of all atoms": 0.04}, "gap_eV": {"r²SCAN+rVV10": 1.99, "HSE06-D3(BJ)": 2.44}, "dipole_e_Å": 0.24}, {"state": "intermediate 1", "is": "a minimum", "energy_eV": 0.91, "lengths_Å": {"Ge161–Ge11": 4.8, "Ge161–H159": 4.18, "H163–H162": 0.74, "Ge161–H162": 4.78, "Ge161–H163": 4.6, "Ge11–H159": 1.54}, "other_bonds_since_the_reactants": "H151–Ge161 formed"}, {"state": "intermediate 2", "is": "a minimum", "energy_eV": 0.92, "lengths_Å": {"Ge161–Ge11": 4.82, "Ge161–H159": 4.2, "H163–H162": 0.74, "Ge161–H162": 3.87, "Ge161–H163": 3.74, "Ge11–H159": 1.54}, "other_bonds_since_the_reactants": "H151–Ge161 formed"}, {"state": "saddle 2", "is": "a saddle", "energy_eV": 1.34, "lengths_Å": {"Ge161–Ge11": 4.23, "Ge161–H159": 3.13, "H163–H162": 0.79, "Ge161–H162": 1.93, "Ge161–H163": 2.02, "Ge11–H159": 1.54}, "angles_deg": {"H162–Ge161–Ge11": 135, "H163–Ge161–Ge11": 113, "H159–Ge11–Ge161": 36, "H162–Ge161–H159": 132, "H163–Ge161–H159": 109, "Ge11–H159–Ge161": 127, "Ge161–H162–H163": 85, "Ge161–H163–H162": 72}, "imaginary_wavenumber_per_cm": 33, "stiff_vibrations_per_cm": [1889, 1918, 2057, 2064, 3691], "bonded_neighbours_Å": {"Ge11": "H159 1.54, Si23 2.39, Si27 2.39, Ge12 2.49", "H159": "Ge11 1.54", "Ge161": "H164 1.58, H165 1.58, H162 1.93", "H162": "H163 0.79, Ge161 1.93", "H163": "H162 0.79"}, "loewdin_charges_e": {"Ge11": 0.05, "H159": -0.02, "Ge161": 0.1, "H162": 0.1, "H163": 0.14, "mean of all atoms": 0.04}, "gap_eV": {"r²SCAN+rVV10": 1.99, "HSE06-D3(BJ)": 2.44}, "dipole_e_Å": 0.25}, {"state": "intermediate 3", "is": "a minimum", "energy_eV": 0.86, "lengths_Å": {"Ge161–Ge11": 3.0, "Ge161–H159": 1.78, "H163–H162": 0.74, "Ge161–H162": 4.67, "Ge161–H163": 4.92, "Ge11–H159": 1.67}}, {"state": "intermediate 4", "is": "a minimum", "energy_eV": 0.95, "lengths_Å": {"Ge161–Ge11": 2.92, "Ge161–H159": 1.69, "H163–H162": 0.74, "Ge161–H162": 3.12, "Ge161–H163": 3.06, "Ge11–H159": 1.72}}, {"state": "saddle 3", "is": "a saddle", "energy_eV": 0.98, "lengths_Å": {"Ge161–Ge11": 2.74, "Ge161–H159": 1.6, "H163–H162": 0.74, "Ge161–H162": 3.22, "Ge161–H163": 3.45, "Ge11–H159": 1.99}, "angles_deg": {"H162–Ge161–Ge11": 122, "H163–Ge161–Ge11": 121, "H159–Ge11–Ge161": 35, "H162–Ge161–H159": 166, "H163–Ge161–H159": 166, "Ge11–H159–Ge161": 99, "Ge161–H162–H163": 102, "Ge161–H163–H162": 66}, "imaginary_wavenumber_per_cm": 80, "stiff_vibrations_per_cm": [1833, 1958, 1981, 2062, 4410], "bonded_neighbours_Å": {"Ge11": "Si27 2.40, Si23 2.41, Ge12 2.49, Ge161 2.74", "H159": "Ge161 1.60", "Ge161": "H165 1.56, H164 1.57, H159 1.60, Ge11 2.74", "H162": "H163 0.74", "H163": "H162 0.74"}, "loewdin_charges_e": {"Ge11": 0.14, "H159": -0.01, "Ge161": 0.07, "H162": 0.04, "H163": 0.04, "mean of all atoms": 0.04}, "gap_eV": {"r²SCAN+rVV10": 1.98, "HSE06-D3(BJ)": 2.43}, "dipole_e_Å": 0.13}, {"state": "the path's end", "is": "a minimum", "energy_eV": -0.44, "lengths_Å": {"Ge161–Ge11": 2.41, "Ge161–H159": 1.53, "H163–H162": 0.74, "Ge161–H162": 3.67, "Ge161–H163": 3.95, "Ge11–H159": 3.25}, "stiff_vibrations_per_cm": [2056, 2122, 2138, 2141, 4414], "bonded_neighbours_Å": {"Ge11": "Si27 2.40, Si23 2.40, Ge161 2.41, Ge12 2.49", "H159": "Ge161 1.53", "Ge161": "H165 1.53, H164 1.53, H159 1.53, Ge11 2.41", "H162": "H163 0.74", "H163": "H162 0.74"}, "loewdin_charges_e": {"Ge11": -0.04, "H159": -0.03, "Ge161": 0.28, "H162": 0.04, "H163": 0.04, "mean of all atoms": 0.04}, "gap_eV": {"r²SCAN+rVV10": 1.99, "HSE06-D3(BJ)": 2.44}, "dipole_e_Å": 0.22}, {"state": "the surface after the step", "is": "a minimum", "lengths_Å": {"Ge161–Ge11": 2.41, "Ge161–H159": 1.53, "Ge11–H159": 3.26}, "stiff_vibrations_per_cm": [2056, 2120, 2138, 2139], "bonded_neighbours_Å": {"Ge11": "Si23 2.40, Si27 2.40, Ge161 2.41, Ge12 2.49", "H159": "Ge161 1.53", "Ge161": "H159 1.53, H165 1.53, H164 1.53, Ge11 2.41"}, "loewdin_charges_e": {"Ge11": -0.04, "H159": -0.03, "Ge161": 0.28, "mean of all atoms": 0.04}, "gap_eV": {"r²SCAN+rVV10": 1.99, "HSE06-D3(BJ)": 2.44}, "band_edges_from_the_vacuum_eV": {"r²SCAN+rVV10": {"highest_filled": -5.36, "lowest_empty": -3.37}, "HSE06-D3(BJ)": {"highest_filled": -5.61, "lowest_empty": -3.17}}, "dipole_e_Å": 0.22}, {"state": "the leaving gas", "is": "a molecule of H₂", "lengths_Å": {"H163–H162": 0.74}, "stiff_vibrations_per_cm": [4427], "bonded_neighbours_Å": {"H162": "H163 0.74", "H163": "H162 0.74"}, "loewdin_charges_e": {"H162": 0.04, "H163": 0.04, "mean of all atoms": 0.04}, "homo_lumo_gap_eV": {"r²SCAN+rVV10": 10.91, "HSE06-D3(BJ)": 11.49}}]}, "structures": {"about": "Positions in Å of the reacting groups and the atoms that hold them, with the vacuum along +z. The slab is periodic in its plane, so two bonded atoms may be printed a cell apart. The minima and saddles are r²SCAN+rVV10's.", "the path's start": "Ge11 8.38 7.70 15.03; Ge12 10.87 7.69 15.02; Si23 7.79 5.74 13.78; Si27 7.79 9.64 13.76; H159 7.85 7.73 16.47; Ge161 5.87 6.02 17.94; H162 4.81 5.17 18.63; H163 5.65 7.48 18.27; H164 7.25 5.60 18.42; H165 5.78 5.82 16.43", "saddle 1": "Ge11 8.37 7.69 15.03; Ge12 10.86 7.69 15.03; Si23 7.79 5.74 13.78; Si27 7.79 9.64 13.76; H159 7.82 7.71 16.46; Ge161 5.95 5.25 17.87; H162 4.66 5.58 18.66; H163 5.12 6.69 18.24; H164 7.12 5.99 18.52; H165 5.76 5.73 16.43", "saddle 2": "Ge11 8.38 7.69 15.03; Ge12 10.87 7.69 15.02; Si23 7.79 5.74 13.77; Si27 7.79 9.63 13.77; H159 7.84 7.68 16.47; Ge161 6.05 5.48 17.78; H162 4.19 5.48 18.29; H163 4.16 6.18 17.95; H164 6.12 7.02 18.10; H165 5.62 5.74 16.28", "saddle 3": "Ge11 8.38 7.69 15.03; Ge12 10.88 7.69 15.02; Si23 7.79 5.73 13.77; Si27 7.79 9.64 13.75; H159 8.27 8.65 16.76; Ge161 7.38 7.61 17.58; H162 5.95 4.98 18.78; H163 5.25 5.07 18.54; H164 6.24 7.43 16.52; H165 8.22 6.33 17.27", "the path's end": "Ge11 8.36 7.69 15.05; Ge12 10.86 7.69 15.02; Si23 7.79 5.74 13.77; Si27 7.79 9.63 13.76; H159 8.08 8.98 18.01; Ge161 7.57 7.72 17.32; H162 5.91 4.69 18.56; H163 5.22 4.71 18.31; H164 6.04 7.72 17.37; H165 8.09 6.50 18.07"}, "notes_on_the_results": {"doubts": ["Another proposed path, which might be lower, came to nothing in DFT. It reacted in another way first."]}, "run_times": ["relaxations with the learned potential PET-MAD and D3(BJ) (160 atoms): 35 s on 8 vCPUs (AMD EPYC).", "search for the step's paths with the learned potential PET-MAD and D3(BJ) (165 atoms): 2,907 s on 16 vCPUs (Intel Xeon).", "r²SCAN+rVV10 relaxation in our DFT code, with the learned potential PET-MAD choosing the steps, 4 runs (160 to 165 atoms): 54 to 95 s each on 16 vCPUs (AMD EPYC, Intel Xeon).", "r²SCAN+rVV10 single point in our DFT code, with a search for lower electronic states, 13 runs (160 to 165 atoms): 108 to 218 s each on 16 vCPUs (AMD EPYC, Intel Xeon).", "r²SCAN+rVV10 relaxation of a molecule in our DFT code, with the learned potential PET-MAD choosing the steps, 2 runs (2 to 5 atoms): 18 to 24 s each on 8 vCPUs (AMD EPYC).", "r²SCAN+rVV10 single point of a molecule in our DFT code, with a search for lower electronic states, 2 runs (2 to 5 atoms): 19 to 32 s each on 8 vCPUs (AMD EPYC).", "r²SCAN+rVV10 search for saddles and their ends in our DFT code, with the learned potential PET-MAD choosing the steps (165 atoms): 10,270 s on 16 vCPUs (Intel Xeon).", "rev-vdW-DF2 single point of a molecule in our DFT code, with a search for lower electronic states, 2 runs (2 to 5 atoms): 11 to 15 s each on 8 vCPUs (AMD EPYC).", "RPBE single point of a molecule in our DFT code, with a search for lower electronic states, 2 runs (2 to 5 atoms): 6 to 8 s each on 8 vCPUs (AMD EPYC).", "HSE06-D3(BJ) single point of a molecule in our DFT code, with a search for lower electronic states, 2 runs (2 to 5 atoms): 16 to 17 s each on 8 vCPUs (AMD EPYC).", "ωB97M-V single point of a molecule in our DFT code, with a search for lower electronic states, 2 runs (2 to 5 atoms): 36 to 43 s each on 8 vCPUs (AMD EPYC).", "rev-vdW-DF2 single point in our DFT code, with a search for lower electronic states (160 atoms): 78 s on 16 vCPUs (AMD EPYC).", "RPBE single point in our DFT code, with a search for lower electronic states (160 atoms): 54 s on 16 vCPUs (AMD EPYC).", "HSE06-D3(BJ) single point in our DFT code, with a search for lower electronic states (160 atoms): 23 s on one H200.", "ωB97M-V single point in our DFT code, with a search for lower electronic states (160 atoms): 78 s on one H200.", "rev-vdW-DF2 single points on 6 structures in our DFT code, with a search for lower electronic states (165 atoms): 724 s on 16 vCPUs (Intel Xeon).", "RPBE single points on 6 structures in our DFT code, with a search for lower electronic states (165 atoms): 551 s on 16 vCPUs (Intel Xeon).", "HSE06-D3(BJ) single points on 6 structures in our DFT code, with a search for lower electronic states (165 atoms): 133 s on one H200.", "ωB97M-V single points on 6 structures in our DFT code, with a search for lower electronic states (165 atoms): 500 s on one H200.", "r²SCAN+rVV10 force constants by finite differences in our DFT code, 7 runs (160 to 165 atoms): 587 to 1,586 s each on 16 vCPUs (AMD EPYC, Intel Xeon).", "r²SCAN+rVV10 force constants by finite differences in our DFT code, 2 runs (2 to 5 atoms): 35 to 53 s each on 8 vCPUs (AMD EPYC).", "single points of a molecule or a capped cluster in HSE06-D3(BJ), ωB97M-V, r²SCAN+rVV10, in a triple-zeta basis, in our DFT code, 9 runs (2 to 19 atoms): 4 to 28 s each on 8 vCPUs (AMD EPYC, Intel Xeon).", "CCSD(T) of a molecule or a capped cluster in a triple-zeta basis, with MP2 in a quadruple-zeta one, in our DFT code, 7 runs (14 to 19 atoms): 35 to 103 s each on 16 vCPUs (AMD EPYC).", "CCSD(T) of a molecule or a capped cluster in a triple-zeta basis, with MP2 in a quadruple-zeta one, in our DFT code, 2 runs (2 to 5 atoms): 5 s each on 8 vCPUs (AMD EPYC)."]}